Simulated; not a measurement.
{"formula": "Sc2Pt4ZnSi3", "space_group": "P-4m2", "property": "plasma frequency and Fermi velocity", "method": {"name": "r²SCAN", "program": "The DFT code and BoltzTraP2 26.3.1", "known_error": "In our tests on 28 metals, its plasma frequencies missed the measured ones by 13% in the median and were mostly too high, most of all in the magnets Fe and FeSn, at 1.7 and 2.6 times the measured."}, "notes": ["BoltzTraP2 interpolated the bands from 780 irreducible k-points. The sums over the Fermi surface are at 300 K, without spin–orbit coupling. The plasma frequency is Drude's, unscreened. All electrons are taken to have one mean free path λ, which isn't calculated. Correlations that make electrons heavier are left out."], "values": {"plasma_frequency_eV": 3.95, "rms_fermi_velocity_1e5_m_per_s": 4.12, "resistivity_times_mean_free_path_1e-16_ohm_m2": 14.7, "lowest_plasma_frequency_eV": 3.38, "highest_plasma_frequency_eV": 4.21, "resistivity_times_mean_free_path_along_best_axis_1e-16_ohm_m2": 12.5, "resistivity_times_mean_free_path_along_worst_axis_1e-16_ohm_m2": 22.8}, "structure": {"cell": {"a": 3.963, "c": 10.434}, "sites": [["Sc", "2g", 0, 0.5, 0.2508], ["Pt", "1a", 0, 0, 0], ["Pt", "1b", 0.5, 0.5, 0], ["Pt", "2g", 0, 0.5, 0.6441], ["Zn", "1c", 0.5, 0.5, 0.5], ["Si", "1d", 0, 0, 0.5], ["Si", "2g", 0, 0.5, 0.8622]], "relaxed_in": "r²SCAN", "starting_structure": "a calculated one from the Alexandria database"}, "ground_state": {"method": "r²SCAN", "program": "dft", "energy_above_hull_meV_per_atom": 90, "magnetic_order": "none"}, "notes_on_the_results": {"notes": ["The plasma frequency is 4.21 eV in the ab plane and 3.38 along c, with a root mean square of 3.95. On their own k-mesh, these sums have 0.58 states per eV and atom at the Fermi level.", "The resistivity times λ is 12.5 × 10⁻¹⁶ Ω m² in the ab plane and 22.8 along c, with a harmonic mean of 14.7."]}, "run_times": {"this_property": ["r²SCAN single point with band energies (10 atoms, 294 k-points, bands at 56 k-points): 24 s on 4 vCPUs (Intel Xeon).", "r²SCAN single point with band energies, 6 runs (10 atoms, 294 k-points): from 9 s (bands at 140 k-points) to 33 s (bands at 320 k-points) on 16 vCPUs (Intel Xeon), summing to 2.0 min.", "BoltzTraP2, band interpolation and Boltzmann transport, 4 runs (10 atoms, 7 bands): from 3 s (56 irreducible k-points) to 6 s (780 irreducible k-points) on 4 vCPUs (AMD EPYC), summing to 16 s.", "Together these used 35 vCPU-minutes."]}}